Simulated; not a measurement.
{"formula": "Tm2O2S", "space_group": "P-3m1", "property": "effective masses", "method": {"name": "r²SCAN without spin–orbit coupling or phonons, as the bare bands' conductivity masses, averaged over each edge's carriers at 300 K", "program": "Our DFT code and BoltzTraP2 26.3.1", "known_error": "We have no test with 4f electrons in the core, and in our tests against HSE06 with spin–orbit coupling, r²SCAN's mean masses were 8% off for the electrons of 12 semiconductors and 13% off for the holes of nine, which were mostly too light."}, "notes": ["A carrier's mass is the harmonic mean over directions.", "The distance to the next band is the least at one k-point, among the states within 0.1 eV of the edge.", "Real 4f levels, which are left out, can lie within the gap, and then take the place of a band edge.", "The remaining notes are on the crystal's structure and ground state.", "Tm is calculated as trivalent, with its 4f electrons held in the core, so their moment and levels are left out. Its PAW file is pslibrary's, regenerated with an added f projector that was set by agreement with VASP.", "The gap in r²SCAN is usually too narrow, but the 4f levels that are left out, above all Pr's and Tb's, can really lie inside a wide gap, and make the real one narrower still."], "caution": "The crystal's structure or ground state is in some doubt; see the notes after the results.", "structure": {"cell": {"a": 3.714, "c": 6.49}, "sites": [["Tm", "2d", "1/3", "2/3", 0.284], ["O", "2d", "1/3", "2/3", 0.6289], ["S", "1a", 0, 0, 0]], "relaxed_in": "r²SCAN", "starting_structure": "a measured one from the Crystallography Open Database"}, "values": {"electron_mass_mₑ": 0.67, "electron_masses_by_direction_mₑ": {"in the ab plane": 0.62, "along c": 0.81}, "electron_density_of_states_mass_mₑ": 1.1, "effective_density_of_conduction_states_at_300_K_per_cm3": 2.8e+19, "conduction_bottom_at": "K", "distance_to_the_next_conduction_band_eV": 1.52, "hole_mass_mₑ": 1.0, "hole_masses_by_direction_mₑ": {"in the ab plane": 0.72, "along c": 6.3}, "hole_density_of_states_mass_mₑ": 2.9, "effective_density_of_valence_states_at_300_K_per_cm3": 1.2e+20, "valence_top_at": "A", "distance_to_the_next_valence_band_eV": 0.0}, "ground_state": {"method": "r²SCAN", "program": "our DFT code", "energy_above_hull_meV_per_atom": 0, "magnetic_order_without_4f_moments": "none"}, "notes_on_the_results": {"notes": ["Two bands meet at the valence top.", "The remaining notes are on the crystal's structure and ground state.", "Learned potentials relaxed some other structures of this formula and put them higher, and DFT didn't calculate them, so one may still be lower."]}, "run_times": {"this_property": ["Our DFT code, r²SCAN single point with band energies, 5 runs (5 atoms, 144 k-points): from 6 s (bands at 320 k-points) to 8 s (bands at 238 k-points) on 4 vCPUs, summing to 35 s.", "BoltzTraP2, band interpolation and Boltzmann transport (5 atoms, 4 bands, 487 irreducible k-points): 9 s on 4 vCPUs (AMD EPYC).", "Together these used 2.9 vCPU-minutes."]}}